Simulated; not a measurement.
{"formula": "YScO3", "space_group": "Ibca", "property": "point defect", "of": {"defect": "F on O's site", "site": ["O", "16f", 0.1098, 0.1505, 0.8744]}, "method": {"name": "r²SCAN supercell at one k-point, searched from several starting structures in PBEsol, corrected for its size, and set against HSE06's band edges, with the energies of the states that are stable or nearly so from a larger supercell of 160 atoms", "program": "VASP 6.6.1, with our DFT code for the band edges and the permittivity, and pydefect 0.10.1 for the correction", "known_error": "Twenty donors' levels were 0.15 eV from measured ones on average, but the seven deeper than 0.1 eV were 0.4 off and the worst 1.4; formation energies were 0.5 eV off for Schottky and Frenkel pairs, nearly all in halides, and a like calculation of neutral oxygen vacancies was 0.8 eV off; those tests had no larger supercell."}, "notes": ["Only the nearest neighbours are listed, so longer bonds may be left out. An element's sites are numbered in the order in which the structure lists them. HSE06 often makes so wide a gap too narrow, by a few tenths of an eV or, in the widest, by over 2 eV, so levels may lie further from one edge or both than is given, and one just inside the true gap may be missed. The edges' error also passes into the formation energies of charged states, and of those with a shallow or localised carrier.", "The remaining notes are on the crystal's structure and ground state.", "The gap in r²SCAN is typically 20 to 30% too narrow, by our tests."], "caution": "Some of these results are doubtful; see the notes after them.", "values": {"host_band_gap_eV": 5.62, "stable_charges": [1, 0, -1], "transition_levels": [{"charges": "+1/0", "above_valence_band_eV": 4.6, "below_conduction_band_eV": 1.01, "kind": "electron localised at the defect"}, {"charges": "0/-1", "above_valence_band_eV": null, "below_conduction_band_eV": null}], "formation_energy_with_fermi_level_at_valence_band_top_eV": {"+1": -4.17, "0": 0.43, "-1": 5.71}, "formation_energy_with_fermi_level_in_mid_gap_eV": -1.37, "growth_for_these_energies": {"favours_the_defect": "most", "chemical_potentials_from_elements_at_0_K_eV": {"F": -6.15, "O": -6.43}, "in_equilibrium_with": ["the phases into which the crystal would decompose, in its place", "elemental Sc", "solid Y₃ScO₆ (structure by analogy)", "solid YOF from the Materials Project"]}, "unpaired_electrons": {"+1": 0, "0": 1, "-1": 0}, "capture_of_a_carrier": {"charge_before": 0, "captures": "hole", "zero_phonon_line_eV": 4.6, "relaxation_energy_eV": 1.2, "mean_phonon_energy_meV": 53, "huang_rhys_factor": 22.5, "classical_barrier_to_nonradiative_capture_eV": 2.4, "emission_peak_if_radiative_eV": 3.4, "emission_width_at_300_K_eV": 0.68}}, "structure": {"cell": {"a": 10.187, "b": 10.213, "c": 10.293}, "sites": [["Y", "8d", 0.25, 0.0322, 0], ["Y", "8e", 0, 0.25, 0.0361], ["Sc", "8b", 0.25, 0.25, 0.25], ["Sc", "8c", 0.4626, 0, 0.25], ["O", "16f", 0.1098, 0.1505, 0.8744], ["O", "16f", 0.1163, 0.1082, 0.1616], ["O", "16f", 0.1577, 0.1224, 0.6182]], "relaxed_in": "r²SCAN", "starting_structure": "an ordered model of a disordered alloy, made by putting other elements into a structure from the Materials Project or the Crystallography Open Database and relaxing it with the learned potential PET-OMat"}, "ground_state": {"method": "r²SCAN", "program": "our DFT code", "energy_above_hull_meV_per_atom": 38, "magnetic_order": "none"}, "notes_on_the_results": {"notes": ["Charges from +1 to −1 were calculated, in a supercell of 80 atoms whose images lie 10.2 Å apart. There, at one mean-value k-point, away from Γ, VASP relaxed 45 defect structures with PBEsol, and then, with r²SCAN, the best at each charge that the defect held. A relaxation stops, often at its first step in the second functional, once it is predicted to gain under 4 meV more in the first or 8 meV in the second, and that gain is counted. One that runs out of steps may have up to 50 meV left. The size correction (after Kumagai and Oba) uses a static permittivity of 14.6 to 17.7 by axis. Each of three sites of O had its own search through the charges. The numbers here are for the site O1, on which the defect costs least in r²SCAN, to within 0.05 eV, at a charge of 0.", "Aligned by the mean electrostatic potential, HSE06's valence-band top lies 0.72 eV below r²SCAN's, and its conduction-band bottom 0.36 eV above r²SCAN's, whose gap is 4.54 eV with the supercell's settings. Unless it is said below, a deep level stays put while those edges move, so its depth changes by that edge's shift.", "With r²SCAN, VASP also relaxed the states that are stable or nearly so in a larger supercell, of 160 atoms whose images lie 14.4 Å apart, and corrected them likewise. That changed their energies by +0.01 eV at +1, +0.01 eV at 0, −0.03 eV at 0 with the electron trapped and +0.04 eV at −1. The results include those changes, while the structures, the relaxation that follows a capture and any other state's energy are the first cell's. Counting from the valence-band top, the first cell alone gave (+1/0) at 4.65 eV; (0/−1) unsettled at 5.21 eV.", "At the level (+1/0) the electron is localised on a single Sc (one with 1 F and 5 O neighbours). Its energy is taken from the orbital that it fills, in the distorted cell with that orbital empty, since r²SCAN would spread it out, and moves with the conduction-band bottom from r²SCAN to HSE06. The level (0/−1) isn't settled, since if the localised electron comes out too deep, it comes out too near the conduction band. The crossing (+1/−1) doesn't depend on that, and lies 4.94 eV above the valence-band top.", "At a charge of +1, it has 2 Y at 2.29 to 2.37 Å, 2 Sc at 2.30 to 2.37 Å and 2 O at 2.67 to 2.80 Å, where O had 2 Sc at 2.13 to 2.17 Å, 2 Y at 2.25 to 2.27 Å and 2 O at 2.70 to 2.83 Å. At a charge of −1, it has 1 Sc at 2.18 Å and 2 Y at 2.25 to 2.32 Å, where O had 2 Sc at 2.13 to 2.17 Å and 2 Y at 2.25 to 2.27 Å (of which 1 Sc is now 2.89 Å away), and lies 0.3 Å off the site. At a charge of 0 the defect has the localised electron. 55% of its orbital is on one Sc, with 18% in all on two Y nearby. The Sc's 5 bonds to O, of 2.03 to 2.21 Å, change by between −0.01 and +0.15 Å, and its bond to F, of 2.30 Å, lengthens by 0.38 Å. The Sc moves 0.25 Å relative to those neighbours.", "These energies put the crystal 38 meV per atom above its competing phases of other formulas, so it is taken as level with them, which narrows the chemical potentials' range or fixes them.", "At a charge of 0 the defect can capture a hole from the valence-band top, which frees 4.60 eV. The atoms then move, by 2.5 amu^½ Å in mass-weighted distance, and give 1.20 eV to phonons, so the emission peaks at 3.40 eV. Of that relaxation, 0.30 eV is the correction for the cell's size, mostly for the ions' polarisation beyond it. The motion and its forces are only those within the cell. By the forces that set off that motion, the phonons' mean energy is 53 meV, and so the Huang–Rhys factor is 23. That makes the band 0.60 eV wide at half its height in the cold, and 0.68 eV at 300 K. The two states' parabolas cross 2.4 eV up, which is the classical barrier to capture without light. Any error in HSE06's gap passes into these energies. Stiff modes rule the phonons' mean energy, so the Huang–Rhys factor is a lower bound. The hole is taken from its band's edge, though by this method it first traps itself in this crystal, by 0.61 eV, which would lower the zero-phonon line by as much. In our tests in GaN, this method's emission peaks were 0.15 to 0.9 eV too low.", "The levels on the other sites are only for information, and are from r²SCAN's energies in the first supercell, counted from HSE06's valence-band top. On O2 it costs 0.09 eV less in mid-gap, and has (+1/0) at 4.80 eV; (0/−1) unsettled at 5.19 eV. On O3 it costs 0.07 eV more in mid-gap, and has (+1/0) at 4.77 eV; (0/−1) unsettled at 5.25 eV.", "By this method an electron also traps itself in the perfect crystal, by 0.47 eV, so no more than the rest of its depth binds it to the defect.", "These numbers aren't settled, and are only for information. Counted from the valence-band top, the runs put the level (0/−1) at 5.28 eV.", "F₂ and O₂ are taken as no richer than at 1000 K and 1 bar, and all else is at 0 K. With the Fermi level less than 4.17 eV above the valence-band top its energy is below zero, so it would form until it had pushed the Fermi level back.", "The remaining notes are on the crystal's structure and ground state.", "Another structure of this formula, one from the Materials Project in space group Pnma, lies 23 meV per atom below the crystal."]}, "run_times": {"this_property": ["Our DFT code, r²SCAN single point (40 atoms, 3×3×3 k-mesh): 17 s on 4 vCPUs (AMD EPYC).", "Our DFT code, HSE06 single point with band energies (40 atoms, 16 k-points, bands at 5 k-points): 5.4 min on 16 vCPUs (Intel Xeon).", "Our DFT code, r²SCAN single point with band energies (40 atoms, 32 k-points, bands at 4 k-points): 28 s on 4 vCPUs (Intel Xeon 6975P-C).", "Our DFT code, r²SCAN DFPT Γ-point phonons, permittivity and Born charges with their ground state (40 atoms, 3×3×3 k-mesh, further k-points of its own for the field's response): 7 s on one H100 GPU.", "pydefect, finite-size charge corrections, 67 runs: 2 to 5 s each on 4 vCPUs (AMD EPYC), summing to 3.2 min.", "Its runs, timed or not, include those on the perfect crystal, and any on an element, but not those behind its hull of competing phases."]}}